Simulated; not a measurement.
{"material": "amorphous SiO₂/largely crystalline HfO₂ with an oxide layer of 50% Nb and 50% Ta", "family": "dipole layers between amorphous silica and largely crystalline hafnia", "design": {"dopant": "Nb", "codopant": "Ta", "share": 50}, "added_cations_1e14_per_cm2": {"Nb": 3.63, "Ta": 3.63}, "method": "Learned potentials made this structure. NEP89 quenched the two films, and PET-MAD relaxed them, and then, with every mass set to 25 u, melted the middle of the stack at 5000 K, held it at 3200 K for 4.5 ps, cooled it to 1400 K in 9 ps and then to 100 K, and relaxed it. r²SCAN at 500 eV (PAW, Γ point, dipole correction) then relaxed it for up to 12 steps, towards 0.12 eV/Å. Atoms tagged 0 stayed where the potentials put them, and those tagged 2 moved as one body. The undoped stacks' and crystalline oxides' values were calculated beforehand in the DFT code, with the same PAW files. A threshold shift is the vacuum step of a blank, which is the same stack with a layer of HfO₂, less this stack's.", "check_against_measurements": "This method missed its check: for six elements, differences between mean shifts were 0.32 V off, where 0.25 was allowed and predicting no change gives 0.44. That supports a large change's direction, and not its size. The other quantities are unchecked. No measured shift was compared for Nb.", "limits": "There is no silicon channel, gate metal or fixed charge, and the layer was put at the interface by hand. The potentials have no explicit long-range electrostatics. PET-MAD's energies favour large dipoles more than r²SCAN's do, so it probably exaggerates differences between layers. The slab's free faces can set its gap. The melt's height is fixed by an assumed volume for each oxide, which the added thickness mostly repeats.", "note": "This is one small glass. Its step scatters from glass to glass by 0.6 to 1.2 V, depending on the layer, so only the mean of many is a prediction. A state's shares are as the DFT code divides it among the atoms, and another division would give other shares.", "zero_of_the_shifts": "The blank only adds HfO₂ to HfO₂, which should shift nothing, yet its vacuum step lies 0.26 ± 0.05 V from that of the stack with no layer, for an unknown cause. So the zero of these shifts is unsure by about that much, and those from the blank were mostly more negative than the measured ones. This layer's mean shift is negative from the blank and positive from the stack with no layer, so the calculation doesn't show which way it moves a threshold.", "threshold_shift_of_all_cells_V": {"mean": -0.201, "standard_error": 0.067, "cells": 128, "mean_from_the_stack_with_no_layer": 0.063}, "r2SCAN": {"vacuum_step_hafnia_less_silica_eV": -0.726, "slab_gap_eV": 3.804, "highest_filled_state_shares": {"O": 0.94, "Si": 0.0, "Hf": 0.04, "Ta": 0.0, "Nb": 0.01}, "lowest_empty_state_shares": {"O": 0.31, "Si": 0.01, "Hf": 0.04, "Ta": 0.13, "Nb": 0.51}, "threshold_shift_V": -0.563, "largest_force_left_eV_per_angstrom": 0.116, "dopants": {"Nb": {"effective_coordination_number": 4.03, "oxygen_bond_angstrom": 1.882, "share_of_its_oxygens_on_Si": 0.18, "share_of_its_oxygens_on_Hf": 0.41}, "Ta": {"effective_coordination_number": 5.03, "oxygen_bond_angstrom": 1.945, "share_of_its_oxygens_on_Si": 0.21, "share_of_its_oxygens_on_Hf": 0.47}}, "Si_O_Si_bridges": 43, "oxygens_on_one_Si": 9, "O_O_bonds": 0}, "structure_from_the_learned_potentials": {"cell_angstrom": [10.5, 10.5, 30.0], "elements": "O O O Si O Si Si Si Si O O O Si O O Si O O Si O Si O O Si O Si O Si O Si O O O O O Si O O Si O Si O O O O O O Si O O O O O O O Si O Si Si Si Si O Si O O O O O Si O O O O Hf O Hf Hf O O O O O O O O O Hf Hf O O O Hf O Hf O O O O Hf O Hf O O O Hf O Hf Hf O O O O Hf Hf Hf O Hf Hf O Hf O O O Hf Hf Hf O O O Hf O Hf O O O O O O O O Hf O O O Ta O O Nb O O Nb Ta O O O Nb O O O Nb Ta O Ta O O O O O O O O O", "tags": "1010011110010111110000110000100011111101010100100001000111101011010101002212212212222111212111222221221121112122122111121111221212211121211112221111111111111111111111111111", "positions_angstrom": [[2.921, 5.285, 10.368], [8.64, 5.703, 7.703], [2.197, 9.808, 9.25], [5.654, 4.928, 6.893], [6.681, 10.021, 9.002], [6.062, 0.979, 9.325], [3.183, 4.6, 11.864], [1.814, 8.784, 12.085], [1.689, 4.869, 9.408], [6.353, 4.644, 8.34], [8.553, 8.902, 7.585], [9.679, 4.991, 20.214], [1.719, 0.686, 8.684], [2.083, 2.335, 14.769], [6.616, 6.753, 12.235], [9.439, 9.842, 11.577], [4.787, 0.616, 10.299], [0.507, 9.759, 11.946], [2.967, 1.622, 6.115], [2.766, 3.223, 5.804], [8.082, 9.222, 9.082], [2.188, 3.916, 8.173], [7.57, 7.914, 9.949], [1.394, 2.529, 11.193], [8.873, 7.211, 5.556], [7.969, 4.474, 8.55], [9.904, 9.843, 5.544], [2.728, 4.519, 6.757], [9.975, 5.679, 12.154], [0.227, 0.651, 6.085], [0.451, 7.987, 6.925], [4.494, 1.259, 5.621], [9.028, 3.142, 11.721], [9.286, 9.887, 9.936], [8.511, 4.829, 10.003], [2.803, 8.352, 9.51], [1.261, 1.554, 9.96], [6.019, 9.266, 11.761], [8.563, 2.838, 6.162], [2.885, 3.023, 11.46], [8.208, 5.837, 6.132], [7.118, 1.878, 10.22], [2.876, 1.287, 7.709], [2.924, 4.558, 17.248], [8.455, 3.114, 7.776], [5.592, 3.574, 6.028], [2.082, 5.163, 12.87], [9.53, 8.482, 6.371], [0.432, 0.506, 7.7], [6.58, 5.996, 6.085], [1.726, 0.815, 5.422], [1.9, 7.811, 10.757], [4.114, 5.325, 7.019], [0.811, 6.047, 8.712], [7.326, 1.817, 5.746], [7.17, 8.087, 11.536], [0.706, 2.142, 12.558], [0.589, 2.475, 14.165], [4.598, 9.671, 11.09], [1.43, 6.865, 7.459], [7.874, 1.996, 11.692], [1.761, 5.754, 6.308], [9.561, 4.524, 11.164], [0.617, 3.983, 10.443], [8.563, 4.352, 5.476], [3.207, 9.703, 11.987], [5.712, 1.647, 7.86], [4.333, 8.497, 9.973], [5.797, 2.002, 6.289], [8.578, 8.614, 12.189], [2.737, 7.598, 8.09], [9.898, 2.016, 5.781], [8.264, 3.004, 22.764], [9.738, 10.003, 24.149], [9.445, 10.057, 18.825], [9.74, 3.003, 24.149], [1.9, 8.253, 23.045], [6.924, 9.958, 19.013], [0.534, 4.751, 24.516], [3.014, 6.503, 22.761], [4.017, 2.663, 19.416], [5.734, 6.505, 22.567], [8.592, 1.254, 24.577], [3.341, 4.753, 24.575], [8.262, 6.506, 22.765], [5.123, 5.283, 18.447], [5.634, 3.129, 20.449], [2.893, 8.437, 18.983], [0.533, 8.254, 24.519], [4.617, 7.95, 19.945], [5.733, 10.003, 22.568], [5.584, 9.832, 20.451], [1.545, 9.919, 18.905], [0.498, 6.628, 20.374], [0.487, 3.002, 22.561], [5.782, 1.253, 24.524], [3.016, 3.003, 22.76], [8.593, 8.255, 24.577], [4.487, 3.002, 24.151], [6.583, 1.27, 20.808], [7.151, 1.254, 23.053], [3.34, 1.254, 24.574], [1.717, 8.323, 20.902], [4.703, 3.155, 15.791], [7.152, 4.754, 23.051], [9.659, 8.252, 20.744], [5.763, 6.349, 20.4], [0.256, 10.037, 20.459], [0.484, 10.002, 22.562], [3.904, 10.348, 19.596], [0.485, 6.504, 22.562], [8.594, 4.756, 24.576], [8.262, 8.347, 19.258], [7.149, 8.255, 23.054], [1.903, 4.752, 23.045], [1.583, 1.263, 20.829], [2.971, 4.575, 19.333], [2.565, 1.258, 18.764], [1.588, 4.741, 20.939], [4.484, 10.003, 24.152], [6.814, 7.792, 14.852], [7.004, 4.643, 20.902], [2.713, 9.839, 14.931], [5.466, 3.265, 13.873], [1.902, 1.254, 23.045], [9.738, 6.504, 24.148], [7.94, 8.008, 17.203], [5.782, 4.753, 24.521], [9.368, 2.944, 18.905], [4.485, 6.502, 24.151], [5.737, 3.002, 22.567], [8.144, 1.234, 19.122], [4.194, 7.795, 13.76], [10.122, 7.244, 18.482], [3.34, 8.253, 24.573], [6.902, 8.223, 20.948], [0.533, 1.254, 24.516], [6.215, 4.926, 14.812], [1.574, 3.094, 18.989], [6.93, 3.092, 18.844], [0.23, 3.001, 20.443], [3.012, 10.004, 22.761], [8.262, 10.004, 22.764], [5.781, 8.253, 24.526], [2.891, 7.858, 15.159], [9.548, 6.556, 14.84], [3.689, 0.986, 17.094], [10.028, 0.387, 16.518], [8.429, 1.103, 17.09], [4.403, 4.846, 20.812], [5.802, 6.704, 14.029], [4.606, 4.836, 16.667], [8.706, 0.68, 12.082], [1.548, 7.86, 13.4], [0.951, 1.18, 17.278], [9.446, 7.24, 16.663], [8.808, 5.273, 17.305], [0.142, 4.026, 14.368], [2.175, 6.498, 19.151], [3.374, 1.054, 15.288], [8.27, 4.604, 18.924], [10.259, 8.99, 16.212], [0.523, 5.842, 13.894], [3.128, 8.272, 17.01], [10.154, 1.338, 14.824], [4.696, 1.343, 14.043], [4.292, 6.377, 15.645], [6.877, 2.44, 12.842], [4.613, 4.569, 12.584], [1.601, 6.449, 15.394], [7.44, 6.422, 19.23], [9.499, 1.242, 20.702]]}, "structure_after_r2SCAN": {"cell_angstrom": [10.5, 10.5, 30.0], "elements": "O O O Si O Si Si Si Si O O O Si O O Si O O Si O Si O O Si O Si O Si O Si O O O O O Si O O Si O Si O O O O O O Si O O O O O O O Si O Si Si Si Si O Si O O O O O Si O O O O Hf O Hf Hf O O O O O O O O O Hf Hf O O O Hf O Hf O O O O Hf O Hf O O O Hf O Hf Hf O O O O Hf Hf Hf O Hf Hf O Hf O O O Hf Hf Hf O O O Hf O Hf O O O O O O O O Hf O O O Ta O O Nb O O Nb Ta O O O Nb O O O Nb Ta O Ta O O O O O O O O O", "tags": "1010011110010111110000110000100011111101010100100001000111101011010101002212212212222111212111222221221121112122122111121111221212211121211112221111111111111111111111111111", "positions_angstrom": [[2.97, 5.316, 10.328], [8.64, 5.703, 7.703], [2.202, 9.809, 9.244], [5.654, 4.928, 6.893], [6.681, 10.021, 9.002], [6.065, 0.978, 9.324], [3.238, 4.591, 11.803], [1.822, 8.763, 12.059], [1.72, 4.889, 9.397], [6.353, 4.644, 8.34], [8.553, 8.902, 7.585], [9.873, 4.87, 20.045], [1.719, 0.686, 8.684], [2.184, 2.311, 14.726], [6.611, 6.752, 12.216], [9.453, 9.811, 11.571], [4.79, 0.621, 10.296], [0.519, 9.74, 11.936], [2.967, 1.622, 6.115], [2.766, 3.223, 5.804], [8.082, 9.222, 9.082], [2.188, 3.916, 8.173], [7.566, 7.913, 9.937], [1.436, 2.536, 11.154], [8.873, 7.211, 5.556], [7.969, 4.474, 8.55], [9.904, 9.843, 5.544], [2.728, 4.519, 6.757], [10.01, 5.642, 12.102], [0.227, 0.651, 6.085], [0.451, 7.987, 6.925], [4.494, 1.259, 5.621], [9.154, 3.052, 11.569], [9.295, 9.868, 9.932], [8.513, 4.829, 9.999], [2.817, 8.358, 9.5], [1.243, 1.557, 9.938], [6.032, 9.272, 11.749], [8.563, 2.838, 6.162], [2.937, 3.029, 11.357], [8.208, 5.837, 6.132], [7.128, 1.868, 10.217], [2.876, 1.287, 7.709], [3.044, 4.447, 17.111], [8.455, 3.114, 7.776], [5.592, 3.574, 6.028], [2.143, 5.13, 12.831], [9.53, 8.482, 6.371], [0.432, 0.506, 7.7], [6.58, 5.996, 6.085], [1.726, 0.815, 5.422], [1.909, 7.799, 10.73], [4.114, 5.325, 7.019], [0.811, 6.047, 8.712], [7.326, 1.817, 5.746], [7.174, 8.083, 11.523], [0.799, 2.124, 12.525], [0.687, 2.422, 14.134], [4.607, 9.674, 11.084], [1.43, 6.865, 7.459], [7.945, 1.974, 11.652], [1.761, 5.754, 6.308], [9.606, 4.494, 11.109], [0.669, 3.996, 10.416], [8.563, 4.352, 5.476], [3.203, 9.694, 11.961], [5.712, 1.647, 7.86], [4.346, 8.508, 9.957], [5.797, 2.002, 6.289], [8.59, 8.583, 12.178], [2.737, 7.598, 8.09], [9.898, 2.016, 5.781], [8.451, 2.88, 22.588], [9.925, 9.88, 23.972], [9.664, 9.945, 18.605], [9.927, 2.88, 23.973], [2.088, 8.129, 22.869], [7.139, 9.83, 18.84], [0.721, 4.628, 24.34], [3.201, 6.379, 22.585], [4.207, 2.553, 19.252], [5.922, 6.381, 22.391], [8.78, 1.131, 24.401], [3.529, 4.63, 24.399], [8.449, 6.383, 22.589], [5.325, 5.236, 18.214], [5.832, 3.011, 20.271], [3.081, 8.329, 18.885], [0.72, 8.13, 24.343], [4.84, 7.843, 19.756], [5.921, 9.88, 22.392], [5.8, 9.711, 20.277], [1.74, 9.809, 18.759], [0.688, 6.506, 20.203], [0.674, 2.879, 22.385], [5.969, 1.129, 24.348], [3.203, 2.88, 22.584], [8.78, 8.132, 24.401], [4.675, 2.878, 23.975], [6.776, 1.15, 20.627], [7.338, 1.131, 22.876], [3.528, 1.13, 24.398], [1.909, 8.206, 20.734], [4.776, 3.031, 15.671], [7.34, 4.631, 22.875], [9.847, 8.145, 20.569], [5.972, 6.241, 20.208], [0.442, 9.925, 20.291], [0.672, 9.878, 22.386], [4.095, 10.232, 19.478], [0.672, 6.38, 22.386], [8.781, 4.632, 24.4], [8.479, 8.226, 19.061], [7.336, 8.131, 22.878], [2.09, 4.628, 22.869], [1.772, 1.144, 20.668], [3.137, 4.446, 19.17], [2.768, 1.136, 18.614], [1.773, 4.61, 20.767], [4.672, 9.879, 23.976], [6.704, 7.826, 14.86], [7.202, 4.53, 20.718], [2.755, 9.831, 14.838], [5.522, 3.222, 13.779], [2.089, 1.13, 22.869], [9.925, 6.38, 23.972], [8.23, 7.903, 17.005], [5.969, 4.629, 24.345], [9.555, 2.821, 18.74], [4.672, 6.378, 23.975], [5.924, 2.879, 22.391], [8.321, 1.122, 18.936], [4.168, 7.805, 13.679], [10.36, 7.117, 18.341], [3.527, 8.13, 24.397], [7.11, 8.099, 20.767], [0.72, 1.131, 24.34], [6.174, 4.916, 14.793], [1.754, 2.956, 18.831], [7.115, 2.989, 18.659], [0.408, 2.878, 20.274], [3.2, 9.88, 22.585], [8.449, 9.881, 22.588], [5.968, 8.13, 24.35], [2.868, 7.841, 15.09], [9.499, 6.45, 14.673], [3.904, 0.845, 16.956], [10.205, 0.247, 16.41], [8.59, 0.986, 16.927], [4.616, 4.736, 20.597], [5.761, 6.719, 13.99], [4.714, 4.771, 16.488], [8.713, 0.64, 12.08], [1.547, 7.806, 13.35], [1.148, 1.05, 17.118], [9.734, 7.116, 16.486], [9.057, 5.15, 17.142], [0.198, 3.965, 14.324], [2.385, 6.382, 19.02], [3.494, 1.021, 15.176], [8.475, 4.488, 18.739], [10.518, 8.877, 16.024], [0.55, 5.777, 13.836], [3.241, 8.218, 16.896], [10.274, 1.246, 14.74], [4.725, 1.321, 13.82], [4.197, 6.281, 15.467], [7.037, 2.516, 12.832], [4.677, 4.544, 12.494], [1.475, 6.47, 15.416], [7.644, 6.312, 19.032], [9.681, 1.106, 20.519]]}, "run_times": ["melt and quench of 2 cells with the learned potential PET-MAD, 64 runs (172 atoms): 2,566 to 5,999 s each on 4 vCPUs (AMD EPYC, Intel Xeon).", "r²SCAN relaxation, 128 runs (172 atoms): 135 to 1,030 s each on 16 vCPUs (AMD EPYC, Intel Xeon).", "HSE06 single point, 4 runs (172 atoms): 442 to 1,088 s each on 16 vCPUs (AMD EPYC, Intel Xeon)."]}